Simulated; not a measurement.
{"formula": "Mg8Cu", "space_group": "I4/mmm", "property": "plasma frequency and Fermi velocity", "method": {"name": "r²SCAN", "program": "The DFT code and BoltzTraP2 26.3.1", "known_error": "In our tests on 28 metals, its plasma frequencies missed the measured ones by 13% in the median and were mostly too high, most of all in the magnets Fe and FeSn, at 1.7 and 2.6 times the measured."}, "notes": ["BoltzTraP2 interpolated the bands from 760 irreducible k-points. The sums over the Fermi surface are at 300 K, without spin–orbit coupling. The plasma frequency is Drude's, unscreened. All electrons are taken to have one mean free path λ, which isn't calculated. Correlations that make electrons heavier are left out."], "values": {"plasma_frequency_eV": 6.68, "rms_fermi_velocity_1e5_m_per_s": 9.83, "resistivity_times_mean_free_path_1e-16_ohm_m2": 11.5, "lowest_plasma_frequency_eV": 6.58, "highest_plasma_frequency_eV": 6.74, "resistivity_times_mean_free_path_along_best_axis_1e-16_ohm_m2": 11.4, "resistivity_times_mean_free_path_along_worst_axis_1e-16_ohm_m2": 11.6}, "structure": {"cell": {"a": 10.348, "c": 3.477}, "sites": [["Mg", "8h", 0.3476, 0.3476, 0], ["Mg", "8i", 0.3334, 0, 0], ["Cu", "2a", 0, 0, 0]], "relaxed_in": "r²SCAN", "starting_structure": "a calculated one from the Alexandria database"}, "ground_state": {"method": "r²SCAN", "program": "dft", "energy_above_hull_meV_per_atom": 69, "magnetic_order": "none"}, "notes_on_the_results": {"notes": ["The plasma frequency is 6.74 eV in the ab plane and 6.58 along c, with a root mean square of 6.68. On their own k-mesh, these sums have 0.37 states per eV and atom at the Fermi level.", "The resistivity times λ is 11.6 × 10⁻¹⁶ Ω m² in the ab plane and 11.4 along c, with a harmonic mean of 11.5."]}, "run_times": {"this_property": ["r²SCAN single point with band energies (9 atoms, 375 k-points, bands at 78 k-points): 13 s on 4 vCPUs (AMD EPYC).", "r²SCAN single point with band energies, 6 runs (9 atoms, 375 k-points): from 6 s (bands at 357 k-points) to 15 s (bands at 760 k-points) on 16 vCPUs (AMD EPYC), summing to 61 s.", "BoltzTraP2, band interpolation and Boltzmann transport, 4 runs (9 atoms, 8 bands): from 12 s (357 irreducible k-points) to 17 s (760 irreducible k-points) on 4 vCPUs (AMD EPYC), summing to 58 s.", "Together these used 21 vCPU-minutes."]}}